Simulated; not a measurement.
{"reaction": "MoF5(NiPr2) → MoF5 + NiPr2", "what": "Loss of NiPr2 from (diisopropylamido)pentafluoromolybdenum as a radical, in the gas", "ligands": {"NiPr2": "diisopropylamido"}, "about": "Each species is calculated as one uncharged molecule in vacuum, in its lowest form found, whatever its form in a real solid, liquid or vapour. Molecules are chosen to fill series, and some have never been made.", "series": ["Loss of X from MoF5X as a radical, in the gas"], "method": {"program": "The DFT code, in Gaussian basis sets, with all electrons and scalar relativity (X2C).", "structures": "Shapes, conformers and spins were searched with the learned potential OrbMol-v2. The lowest few of each spin were then relaxed in PBE0-D3(BJ), which also gave the harmonic vibrations. That used x2c-TZVPPall on C and H, and the energies' basis on other atoms.", "energies": "Single points on those structures, each with a search for lower electronic states, in x2c-TZVPPall (quadruple zeta from K on) with added diffuse functions, and with no counterpoise correction. Open shells are unrestricted, and so is a singlet where that lowers it. Each species has the spin that is lowest in ωB97M-V, which is the main method. ωB97M(2) is a double hybrid. Its second-order term can fail badly for a partly filled d shell, above all in the first row.", "CCSD(T)": "On restricted Hartree–Fock orbitals, in x2c-TZVPPall, plus MP2's change on going to x2c-QZVPPall with added diffuse functions. Hf to Hg instead have cc-pwCVTZ-PP and cc-pwCVQZ-PP, with core potentials. The valence is correlated, with any shells just under it, and the rest is frozen. It isn't extrapolated to a complete basis.", "thermal_terms": "An ideal gas at 1 bar, of rigid rotors with PBE0-D3(BJ)'s unscaled harmonic vibrations. The entropy of modes under about 100 cm⁻¹ is damped by Grimme's formula. Only one conformer counts, so entropies and free energies of floppy molecules are rough. All the methods share these terms, and the spin–orbit shift.", "charges_and_bond_orders": "Intrinsic charges and spin populations come from the DFT code's own form of intrinsic atomic orbitals, and bond orders are Wiberg–Mayer indices in similar orbitals.", "spin_orbit_coupling": "Its shift is that of self-consistent two-component PBE0, in a triple-zeta basis with spin–orbit core potentials on heavy atoms. A light degenerate radical has its first-order lowering instead, and a free F, Cl or Br atom has its hydride's shift plus that lowering (an atom's from the DFT code's built-in PBE atom)."}, "check_against_measurements": "This reaction counts as unchecked, as the check had too few cases like it. On 30 measured transition metals' bond enthalpies (nearly all to F, Cl or methyl, and none of them to Zr or Hf), ωB97M-V is off by a mean of 18 kJ/mol (4.8%), and passes the marks that were set beforehand.", "check_of_the_search": "Of 139 random reactions that were searched again, with 2.5 times the effort and other random starts, 0 of 263 species and 2 of 32 saddles came out over 4 kJ/mol lower. The largest fall in a barrier was 41 kJ/mol (13%). The reaction enthalpies moved by a mean of 0.1 kJ/mol (0.04%). That leaves out 1 whose repeat hadn't ended.", "doubts": ["Some of these results are doubtful; see the notes after them."], "products_less_reactants": {"enthalpy_at_298_K_kJ_per_mol": {"ωB97M-V": 173.7, "PBE0-D3(BJ)": 182.9, "r²SCAN-D4": 212.3, "ωB97M(2)": 212.3, "CCSD(T)": 218.9}, "agreement": "The 5 values agree on its sign. They span 45 kJ/mol, or 26% of ωB97M-V's.", "its_parts_kJ_per_mol": {"ωB97M-V electronic energy": 187.1, "spin–orbit shift": -1.2, "PBE0-D3(BJ) zero-point energy": -14.6, "heating to 298 K": 2.4}, "PBE0-D3(BJ)_entropy_at_298_K_J_per_mol_K": 215, "ωB97M-V_Gibbs_energy_at_1_bar_kJ_per_mol": {"298 K": 110, "500 K": 66, "700 K": 24}, "D3(BJ)_dispersion's_part_of_PBE0's_value_kJ_per_mol": 28.7}, "the_broken_bond_in_PBE0-D3(BJ)": {"ligand": "NiPr2", "distances_Å": {"Mo–N": 1.909}, "bond_order": 1.17, "relaxed_force_constant_N_per_m": 353, "ligand's_intrinsic_charge_e": 0.1, "ligand's_Bader_charge_e": -0.05, "electronic_energy_to_part_the_unrelaxed_fragments_kJ_per_mol": 328, "their_relaxation_afterwards_kJ_per_mol": {"the rest": -109, "the ligand": -23}}, "ceilings_on_the_rate": {"method": "A rough ceiling, as no path was searched: the equilibrium constant, times the rate at which the two products would rejoin if every collision of hard spheres 5 Å across did so, and at most kT/h. A barrier to rejoining, a change of spin or the need to line up makes the real rate lower, perhaps by powers of ten. It's the forward rate alone, in the high-pressure limit, so a small molecule at a reactor's pressure can be far slower, and a surface far faster. The rates aren't checked against measurements, and an error of 10 kJ/mol changes one 8-fold at 300 °C. The methods share their entropies, whose error can be tenfold too, and isn't in the spread.", "200 °C": {"log10_of_the_rate_per_s": {"ωB97M-V": 1.7, "PBE0-D3(BJ)": 0.7, "r²SCAN-D4": -2.5, "ωB97M(2)": -2.5, "CCSD(T)": -3.3}, "spread_across_methods_in_powers_of_ten": 5.0, "in_ωB97M-V": {"set_by": "the products' parting", "ΔH_kJ_per_mol": 172, "log10_of_the_prefactor_of_exp(−ΔH/RT)_per_s": 20.7}}, "300 °C": {"log10_of_the_rate_per_s": {"ωB97M-V": 5.0, "PBE0-D3(BJ)": 4.2, "r²SCAN-D4": 1.5, "ωB97M(2)": 1.5, "CCSD(T)": 0.9}, "spread_across_methods_in_powers_of_ten": 4.1, "in_ωB97M-V": {"set_by": "the products' parting", "ΔH_kJ_per_mol": 171, "log10_of_the_prefactor_of_exp(−ΔH/RT)_per_s": 20.5}}, "400 °C": {"log10_of_the_rate_per_s": {"ωB97M-V": 7.3, "PBE0-D3(BJ)": 6.6, "r²SCAN-D4": 4.3, "ωB97M(2)": 4.3, "CCSD(T)": 3.8}, "spread_across_methods_in_powers_of_ten": 3.5, "in_ωB97M-V": {"set_by": "the products' parting", "ΔH_kJ_per_mol": 169, "log10_of_the_prefactor_of_exp(−ΔH/RT)_per_s": 20.4}}}, "species": [{"species": "MoF5(NiPr2)", "name": "(diisopropylamido)pentafluoromolybdenum", "formula": "C6H14F5MoN", "spin": "singlet", "starts_relaxed": {"by the learned potential": 36, "by DFT, until clearly higher": 1}, "in_PBE0-D3(BJ)": {"bonds_to_the_centre": [{"ligand": "F", "count": 1, "distances_Å": {"Mo–F": 1.864}, "bond_order": 0.69, "relaxed_force_constant_N_per_m": 384, "ligand's_intrinsic_charge_e": -0.46}, {"ligand": "F", "count": 4, "distances_Å": {"Mo–F": 1.849}, "bond_order": 0.74, "relaxed_force_constant_N_per_m": 382, "ligand's_intrinsic_charge_e": -0.45}, {"ligand": "NiPr2", "count": 1, "distances_Å": {"Mo–N": 1.909}, "bond_order": 1.17, "relaxed_force_constant_N_per_m": 353, "ligand's_intrinsic_charge_e": 0.1}], "angles_degrees": {"F–Mo–F": [86, 87, 88, 92, 96, 172, 176], "F–Mo–N": [88, 92, 94, 174]}, "centre's_charge_e": {"intrinsic": 2.17, "Bader": 3.09}, "dipole_moment_D": 6.75, "highest_filled_level_eV": -8.18, "orbital_gap_eV": 3.84, "zero_point_energy_kJ_per_mol": 546.2, "entropy_at_298_K_J_per_mol_K": 538, "strongest_harmonic_infrared_bands_[cm⁻¹,km/mol]": [[628, 53], [637, 48], [684, 270], [695, 545], [3145, 45]], "atoms_Å": "Mo 0.000 0.000 0.000; F -0.149 1.520 -1.068; F 0.365 1.146 1.405; F 1.794 0.031 -0.420; F -1.776 0.075 0.489; F -0.533 -0.983 -1.474; C 2.081 -0.898 2.654; C 1.543 -1.999 1.758; C 2.619 -2.539 0.820; N 0.338 -1.577 1.021; C -0.785 -2.547 1.075; C -1.392 -2.549 2.471; C -0.381 -3.931 0.594; H 2.877 -1.315 3.274; H 2.497 -0.073 2.076; H 1.306 -0.501 3.308; H 1.223 -2.821 2.402; H 3.427 -2.952 1.427; H 2.238 -3.330 0.178; H 3.029 -1.750 0.194; H -1.547 -2.185 0.388; H -2.271 -3.196 2.475; H -0.695 -2.928 3.220; H -1.705 -1.545 2.756; H -1.272 -4.560 0.579; H 0.349 -4.407 1.249; H 0.020 -3.892 -0.418"}}, {"species": "MoF5", "name": "molybdenum pentafluoride", "formula": "F5Mo", "spin": "doublet", "⟨S²⟩_in_ωB97M-V": 0.752, "starts_relaxed": {"by the learned potential": 16, "by DFT, until clearly higher": 6}, "in_PBE0-D3(BJ)": {"bonds_to_the_centre": [{"ligand": "F", "count": 2, "distances_Å": {"Mo–F": 1.809}, "bond_order": 0.88, "relaxed_force_constant_N_per_m": 308, "ligand's_intrinsic_charge_e": -0.41}, {"ligand": "F", "count": 2, "distances_Å": {"Mo–F": 1.863}, "bond_order": 0.75, "relaxed_force_constant_N_per_m": 431, "ligand's_intrinsic_charge_e": -0.48}, {"ligand": "F", "count": 1, "distances_Å": {"Mo–F": 1.789}, "bond_order": 0.9, "relaxed_force_constant_N_per_m": 513, "ligand's_intrinsic_charge_e": -0.38}], "angles_degrees": {"F–Mo–F": [89, 90, 91, 111, 124, 178]}, "centre's_charge_e": {"intrinsic": 2.16, "Bader": 2.9}, "centre's_intrinsic_spin_population": 0.84, "dipole_moment_D": 0.72, "highest_filled_level_eV": -8.03, "orbital_gap_eV": 3.21, "zero_point_energy_kJ_per_mol": 29.0, "entropy_at_298_K_J_per_mol_K": 363, "strongest_harmonic_infrared_bands_[cm⁻¹,km/mol]": [[218, 48], [236, 8], [660, 242], [703, 349], [776, 226]], "atoms_Å": "Mo 0.000 0.000 0.000; F -1.335 -0.711 -0.993; F 1.244 -0.888 -1.066; F 0.786 1.570 -0.342; F -1.269 0.837 1.077; F 0.437 -1.081 1.383"}}, {"species": "NiPr2", "name": "diisopropylaminyl radical", "formula": "C6H14N", "smiles": "CC(C)[N]C(C)C", "spin": "doublet", "⟨S²⟩_in_ωB97M-V": 0.754}], "notes_on_the_results": {"doubts": ["ωB97M-V's reaction energy is 45 kJ/mol below CCSD(T)'s 232 (both electronic), so the main value is unsure."]}, "run_times": ["search over shapes, conformers and spins, with the learned potential OrbMol-v2, 3 runs (6 to 27 atoms): 18 to 339 s each on 4 vCPUs (AMD EPYC, Intel Xeon).", "PBE0-D3(BJ) relaxations and vibrations, in the DFT code (27 atoms): 376 s on 16 vCPUs (AMD EPYC).", "single points in four functionals, with PBE0's charges and bond orders, in the DFT code (27 atoms): 387 s on 16 vCPUs (AMD EPYC).", "PBE0-D3(BJ) relaxations and vibrations, in the DFT code (6 atoms): 1,062 s on 4 vCPUs (AMD EPYC).", "single points in four functionals, with PBE0's charges and bond orders, in the DFT code (6 atoms): 83 s on 4 vCPUs (AMD EPYC).", "PBE0-D3(BJ) relaxations and vibrations, in the DFT code (21 atoms): 71 s on 8 vCPUs (AMD EPYC).", "single points in four functionals, with PBE0's charges and bond orders, in the DFT code (21 atoms): 65 s on 8 vCPUs (AMD EPYC).", "PBE0 single points without and with spin–orbit coupling, in the DFT code, 2 runs (21 to 27 atoms): 42 to 93 s each on 8 vCPUs (AMD EPYC).", "CCSD(T) in a triple-zeta basis, and MP2 in a quadruple-zeta one, in the DFT code (27 atoms): 97 s on one H200.", "PBE0 single points without and with spin–orbit coupling, in the DFT code (6 atoms): 39 s on 4 vCPUs (AMD EPYC).", "CCSD(T) in a triple-zeta basis, and MP2 in a quadruple-zeta one, in the DFT code (6 atoms): 428 s on 8 vCPUs (AMD EPYC).", "CCSD(T) in a triple-zeta basis, and MP2 in a quadruple-zeta one, in the DFT code, in which at least one calculation stopped for want of memory (21 atoms): 104 s on 16 vCPUs (AMD EPYC).", "CCSD(T) in a triple-zeta basis, and MP2 in a quadruple-zeta one, in the DFT code (21 atoms): 586 s on 32 vCPUs (AMD EPYC).", "PBE0-D3(BJ) single points of the two unrelaxed fragments, in the DFT code (6 atoms): 16 s on 8 vCPUs (AMD EPYC)."]}